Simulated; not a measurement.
{"formula": "La2NTeF", "space_group": "I-4m2", "property": "elastic stiffness", "method": {"name": "r²SCAN, from the stresses under strains of about 1% with the atoms relaxed, at 0 K", "program": "dft", "known_error": "In our tests of r²SCAN on semiconductors and insulators without moments, the bulk modulus was typically 6% from the measured one (167 crystals), and the shear modulus 4%, mostly too high (57)."}, "notes": ["The constants are the independent ones, in Voigt's notation, with x along a and y in the plane of a and b.", "The first three moduli are a polycrystal's, as Hill's means of Reuss's and Voigt's bounds, and they give the sound speeds and the Debye temperature. The hydrostatic bulk modulus is a single crystal's, in the limit of zero pressure. The minimum conductivity is Cahill's estimate of what vibrations alone would carry in the same solid fully disordered, at high temperature, and isn't the crystal's.", "An elastically stable crystal can still have unstable vibrations.", "The values leave out spin–orbit coupling.", "The remaining notes are on the crystal's structure and ground state.", "The gap in r²SCAN is typically 20 to 30% too narrow, by our tests.", "With spin–orbit coupling a gap in r²SCAN is usually too narrow, so it needn't be nearer the real one than the gap without."], "values": {"bulk_modulus_GPa": 67.6, "shear_modulus_GPa": 31.7, "young_modulus_GPa": 82.3, "poisson_ratio": 0.3, "elastically_stable": true, "elastic_constants_GPa": {"C11": 148, "C12": 34.0, "C13": 37.4, "C33": 102, "C44": 18.3, "C66": 42.4}, "density_g_per_cm3": 6.37, "hydrostatic_bulk_modulus_GPa": 66.7, "bulk_modulus_bounds_GPa": [66.7, 68.4], "shear_modulus_bounds_GPa": [28.3, 35.1], "universal_anisotropy_index": 1.2, "bulk_over_shear_modulus": 2.13, "young_moduli_along_x_y_z_GPa": [131, 131, 86.6], "linear_compressibilities_along_x_y_z_per_TPa": [4.09, 4.09, 6.8], "longitudinal_sound_speed_km_per_s": 4.15, "transverse_sound_speed_km_per_s": 2.23, "mean_sound_speed_km_per_s": 2.49, "debye_temperature_K": 261, "minimum_lattice_thermal_conductivity_W_per_m_K": 0.6}, "structure": {"cell": {"a": 4.139, "c": 13.339}, "sites": [["La", "4e", 0, 0, 0.3449], ["N", "2c", 0, 0.5, 0.25], ["Te", "2a", 0, 0, 0], ["F", "2d", 0, 0.5, 0.75]], "relaxed_in": "r²SCAN", "starting_structure": "a calculated one from the Alexandria database"}, "ground_state": {"method": "r²SCAN", "program": "dft", "energy_above_hull_meV_per_atom": 79, "magnetic_order": "none"}, "notes_on_the_results": {"notes": ["The remaining notes are on the crystal's structure and ground state.", "The crystal lies 79 meV per atom above another structure of this formula, one from our own calculations in space group Cmme."]}, "run_times": {"this_property": ["r²SCAN relaxation in a fixed cell for the elastic constants, 5 runs (5 atoms, 147 k-points): from 10 s (1 step) to 37 s (6 steps) on 4 vCPUs (AMD EPYC), summing to 2.0 min."]}}